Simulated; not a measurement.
{"material": "amorphous SiO₂/largely crystalline HfO₂ with an oxide layer of 75% Be and 25% Li", "family": "dipole layers between amorphous silica and largely crystalline hafnia", "design": {"dopant": "Li", "codopant": "Be", "share": 75}, "added_cations_1e14_per_cm2": {"Be": 5.44, "Li": 1.81}, "method": "Learned potentials made this structure. NEP89 quenched the two films, and PET-MAD relaxed them, and then, with every mass set to 25 u, melted the middle of the stack at 5000 K, held it at 3200 K for 4.5 ps, cooled it to 1400 K in 9 ps and then to 100 K, and relaxed it. r²SCAN at 500 eV (PAW, Γ point, dipole correction) then relaxed it for up to 12 steps, towards 0.12 eV/Å. Atoms tagged 0 stayed where the potentials put them, and those tagged 2 moved as one body. The undoped stacks' and crystalline oxides' values were calculated beforehand in the DFT code, with the same PAW files. A threshold shift is the vacuum step of a blank, which is the same stack with a layer of HfO₂, less this stack's.", "check_against_measurements": "This method missed its check: for six elements, differences between mean shifts were 0.32 V off, where 0.25 was allowed and predicting no change gives 0.44. That supports a large change's direction, and not its size. The other quantities are unchecked. No measured shift was compared for Be. No measured shift was compared for Li.", "limits": "There is no silicon channel, gate metal or fixed charge, and the layer was put at the interface by hand. The potentials have no explicit long-range electrostatics. PET-MAD's energies favour large dipoles more than r²SCAN's do, so it probably exaggerates differences between layers. The slab's free faces can set its gap. The melt's height is fixed by an assumed volume for each oxide, which the added thickness mostly repeats.", "note": "This is one small glass. Its step scatters from glass to glass by 0.6 to 1.2 V, depending on the layer, so only the mean of many is a prediction. A state's shares are as the DFT code divides it among the atoms, and another division would give other shares.", "zero_of_the_shifts": "The blank only adds HfO₂ to HfO₂, which should shift nothing, yet its vacuum step lies 0.26 ± 0.05 V from that of the stack with no layer, for an unknown cause. So the zero of these shifts is unsure by about that much, and those from the blank were mostly more negative than the measured ones. This layer's mean shift is negative from the blank and positive from the stack with no layer, so the calculation doesn't show which way it moves a threshold.", "threshold_shift_of_all_cells_V": {"mean": -0.21, "standard_error": 0.079, "cells": 128, "mean_from_the_stack_with_no_layer": 0.055}, "r2SCAN": {"vacuum_step_hafnia_less_silica_eV": -0.721, "slab_gap_eV": 4.167, "highest_filled_state_shares": {"O": 0.94, "Si": 0.0, "Hf": 0.05, "Be": 0.0, "Li": 0.0}, "lowest_empty_state_shares": {"O": 0.39, "Si": 0.0, "Hf": 0.61, "Be": 0.0, "Li": 0.0}, "threshold_shift_V": -0.617, "largest_force_left_eV_per_angstrom": 0.07, "dopants": {"Be": {"effective_coordination_number": 3.13, "oxygen_bond_angstrom": 1.574, "share_of_its_oxygens_on_Si": 0.38, "share_of_its_oxygens_on_Hf": 0.54}, "Li": {"effective_coordination_number": 3.06, "oxygen_bond_angstrom": 2.052, "share_of_its_oxygens_on_Si": 0.88, "share_of_its_oxygens_on_Hf": 0.0}}, "Si_O_Si_bridges": 41, "oxygens_on_one_Si": 14, "O_O_bonds": 0}, "structure_from_the_learned_potentials": {"cell_angstrom": [10.5, 10.5, 28.0], "elements": "O Si O O O O Si O O O Si O O O Si O O Si O Si O Si O O O Si O Si Si O Si Si O O O O Si O O O O O Si O O O O O Si Si Si Si O O O O O O O O Si O O Si Si Si O O Si O Si O Hf O O O Hf Hf Hf O O O Hf Hf O O O Hf Hf O O Hf O O O O Hf O O Hf Hf Hf O O O O O O Hf O Hf O O O O O Hf O Hf Hf O Hf O Hf O O O O O O Hf O Hf O O O O O Hf Hf O O O O Be O O O Be O Be O O Be Be Li O Be Li", "tags": "101011110110010110111010100010111101110000100001001010100100000101101100222222211122122112121111122112221122211121212121212121212211221212111211111111111111111", "positions_angstrom": [[1.975, 7.678, 13.599], [9.276, 6.598, 9.094], [1.228, 9.558, 10.266], [2.996, 5.014, 5.377], [9.18, 10.384, 10.249], [6.63, 10.489, 10.943], [8.557, 5.899, 12.115], [7.827, 8.984, 12.786], [1.563, 6.036, 7.108], [8.83, 6.232, 10.563], [0.104, 10.409, 11.028], [9.256, 2.443, 7.662], [2.486, 1.594, 9.101], [7.043, 2.788, 13.407], [8.118, 1.306, 7.55], [8.312, 2.134, 11.274], [4.345, 8.351, 14.659], [5.619, 5.34, 8.648], [3.321, 9.818, 11.853], [2.75, 9.031, 10.54], [9.576, 2.155, 13.678], [3.418, 9.474, 7.631], [4.265, 6.208, 12.508], [8.483, 7.932, 8.576], [3.958, 1.716, 12.153], [4.455, 5.193, 6.08], [5.246, 6.572, 5.718], [1.819, 4.564, 6.444], [4.457, 4.272, 15.903], [4.248, 5.209, 7.738], [4.02, 0.308, 12.943], [1.448, 2.543, 9.995], [9.03, 4.403, 12.463], [2.336, 3.446, 10.964], [0.328, 7.123, 9.04], [5.764, 8.075, 11.401], [9.326, 8.651, 13.273], [4.353, 5.728, 15.208], [0.644, 3.569, 8.949], [4.739, 2.2, 7.794], [10.146, 8.079, 6.666], [4.772, 8.794, 7.055], [6.43, 9.366, 12.102], [6.522, 4.073, 8.129], [7.016, 1.912, 6.516], [3.622, 9.763, 9.234], [6.17, 6.789, 8.176], [4.772, 2.944, 15.078], [5.922, 2.996, 7.038], [5.887, 7.631, 6.802], [7.884, 0.851, 10.413], [8.675, 8.676, 7.15], [2.767, 7.467, 10.801], [8.685, 10.321, 7.199], [0.599, 1.481, 10.913], [0.257, 4.085, 6.341], [2.465, 3.141, 6.966], [2.009, 5.831, 18.018], [2.119, 8.528, 7.484], [7.323, 1.287, 8.965], [10.026, 3.853, 7.795], [3.101, 0.407, 6.898], [5.366, 3.873, 5.778], [5.551, 6.442, 11.632], [0.922, 7.451, 7.547], [8.498, 2.875, 12.726], [6.97, 6.0, 12.332], [9.201, 5.213, 8.195], [5.192, 7.131, 15.339], [5.456, 5.517, 10.236], [3.167, 1.871, 7.646], [7.318, 8.254, 6.312], [9.591, 2.662, 21.093], [8.236, 9.666, 22.554], [2.986, 6.162, 22.564], [8.236, 6.161, 22.555], [9.604, 6.161, 21.087], [6.935, 4.409, 22.193], [9.604, 9.663, 21.085], [8.889, 5.175, 16.07], [5.547, 10.245, 13.167], [6.613, 9.862, 19.114], [1.689, 7.912, 22.194], [6.941, 7.912, 22.185], [7.27, 2.627, 18.691], [8.178, 0.926, 20.604], [5.786, 2.664, 22.622], [0.422, 9.218, 16.604], [8.37, 7.094, 16.121], [2.928, 4.404, 20.613], [9.442, 0.052, 17.059], [1.682, 0.914, 22.201], [0.846, 0.487, 15.374], [7.524, 8.736, 16.999], [6.726, 6.95, 14.953], [9.788, 4.345, 18.282], [6.561, 1.911, 15.096], [0.534, 2.662, 22.623], [5.457, 4.41, 20.809], [2.278, 2.004, 15.512], [3.652, 4.477, 18.495], [4.352, 6.162, 21.091], [0.208, 4.41, 20.81], [5.796, 6.167, 22.613], [2.984, 0.855, 16.973], [7.873, 0.402, 15.152], [2.94, 7.914, 20.609], [5.456, 0.916, 20.809], [4.34, 2.663, 21.1], [5.356, 4.455, 17.254], [4.113, 9.905, 16.408], [7.453, 6.37, 17.96], [5.797, 9.661, 22.615], [10.35, 7.222, 16.803], [5.467, 7.914, 20.797], [9.488, 8.639, 14.888], [6.935, 0.915, 22.192], [5.702, 0.685, 16.725], [4.351, 9.664, 21.093], [0.407, 5.111, 16.719], [2.978, 2.665, 22.582], [2.678, 7.798, 18.422], [8.179, 4.403, 20.605], [7.922, 4.31, 17.77], [0.545, 6.166, 22.618], [4.363, 6.314, 19.034], [2.985, 9.665, 22.565], [2.426, 8.535, 16.261], [0.208, 0.916, 20.81], [2.927, 0.926, 20.614], [6.253, 8.044, 18.501], [3.47, 0.42, 14.478], [1.683, 4.409, 22.2], [8.228, 2.664, 22.573], [9.521, 7.0, 12.945], [0.218, 7.913, 20.8], [4.401, 2.614, 19.024], [8.191, 7.914, 20.6], [5.997, 1.227, 18.686], [9.647, 1.61, 15.595], [4.161, 9.25, 18.574], [0.544, 9.659, 22.616], [7.903, 2.819, 16.193], [0.95, 5.39, 14.774], [8.102, 10.042, 16.431], [1.628, 5.58, 12.461], [10.322, 9.684, 12.482], [2.251, 3.123, 13.696], [2.902, 2.837, 12.31], [0.545, 2.987, 16.175], [1.598, 4.525, 13.616], [5.032, 7.744, 16.876], [2.986, 3.863, 16.593], [1.007, 6.473, 13.599], [2.802, 6.806, 12.362], [4.219, 1.011, 10.282], [1.131, 8.981, 18.446], [2.804, 8.114, 14.735], [2.065, 5.428, 10.666]]}, "structure_after_r2SCAN": {"cell_angstrom": [10.5, 10.5, 28.0], "elements": "O Si O O O O Si O O O Si O O O Si O O Si O Si O Si O O O Si O Si Si O Si Si O O O O Si O O O O O Si O O O O O Si Si Si Si O O O O O O O O Si O O Si Si Si O O Si O Si O Hf O O O Hf Hf Hf O O O Hf Hf O O O Hf Hf O O Hf O O O O Hf O O Hf Hf Hf O O O O O O Hf O Hf O O O O O Hf O Hf Hf O Hf O Hf O O O O O O Hf O Hf O O O O O Hf Hf O O O O Be O O O Be O Be O O Be Be Li O Be Li", "tags": "101011110110010110111010100010111101110000100001001010100100000101101100222222211122122112121111122112221122211121212121212121212211221212111211111111111111111", "positions_angstrom": [[1.836, 7.743, 13.487], [9.276, 6.598, 9.094], [1.195, 9.589, 10.21], [2.996, 5.014, 5.377], [9.168, 10.415, 10.227], [6.597, 10.598, 10.954], [8.503, 5.968, 12.101], [7.792, 9.071, 12.704], [1.563, 6.036, 7.108], [8.792, 6.258, 10.548], [0.097, 10.451, 10.997], [9.256, 2.443, 7.662], [2.486, 1.594, 9.101], [6.972, 2.792, 13.206], [8.118, 1.306, 7.55], [8.377, 2.222, 11.164], [4.146, 8.522, 14.526], [5.619, 5.34, 8.648], [3.251, 9.875, 11.827], [2.715, 9.071, 10.514], [9.518, 2.222, 13.607], [3.418, 9.474, 7.631], [4.205, 6.292, 12.472], [8.483, 7.932, 8.576], [3.936, 1.783, 12.081], [4.455, 5.193, 6.08], [5.246, 6.572, 5.718], [1.819, 4.564, 6.444], [4.377, 4.453, 15.751], [4.248, 5.209, 7.738], [3.948, 0.387, 12.889], [1.463, 2.562, 9.988], [8.979, 4.479, 12.45], [2.35, 3.511, 10.905], [0.328, 7.123, 9.04], [5.711, 8.153, 11.362], [9.276, 8.74, 13.214], [4.235, 5.944, 15.139], [0.644, 3.569, 8.949], [4.739, 2.2, 7.794], [10.146, 8.079, 6.666], [4.772, 8.794, 7.055], [6.371, 9.443, 12.076], [6.522, 4.073, 8.129], [7.016, 1.912, 6.516], [3.622, 9.763, 9.234], [6.17, 6.789, 8.176], [4.773, 3.2, 14.867], [5.922, 2.996, 7.038], [5.887, 7.631, 6.802], [7.889, 0.896, 10.41], [8.675, 8.676, 7.15], [2.733, 7.505, 10.745], [8.685, 10.321, 7.199], [0.617, 1.511, 10.911], [0.257, 4.085, 6.341], [2.465, 3.141, 6.966], [1.789, 5.957, 17.832], [2.119, 8.528, 7.484], [7.323, 1.287, 8.965], [10.026, 3.853, 7.795], [3.101, 0.407, 6.898], [5.366, 3.873, 5.778], [5.5, 6.513, 11.607], [0.922, 7.451, 7.547], [8.464, 2.937, 12.637], [6.921, 6.088, 12.312], [9.201, 5.213, 8.195], [5.054, 7.353, 15.209], [5.432, 5.548, 10.231], [3.167, 1.871, 7.646], [7.318, 8.254, 6.312], [9.274, 2.876, 20.901], [7.919, 9.88, 22.362], [2.668, 6.376, 22.372], [7.918, 6.375, 22.363], [9.287, 6.375, 20.895], [6.617, 4.623, 22.001], [9.286, 9.877, 20.893], [8.655, 5.347, 15.901], [5.475, 10.315, 13.141], [6.314, 10.074, 18.977], [1.372, 8.125, 22.002], [6.624, 8.126, 21.993], [7.017, 2.778, 18.486], [7.86, 1.14, 20.411], [5.469, 2.878, 22.43], [0.239, 9.386, 16.487], [8.182, 7.27, 16.055], [2.61, 4.618, 20.42], [9.293, 0.235, 17.007], [1.364, 1.128, 22.009], [0.688, 0.623, 15.281], [7.425, 8.92, 16.979], [6.585, 7.24, 14.798], [9.532, 4.457, 18.117], [6.423, 2.008, 14.92], [0.216, 2.876, 22.431], [5.139, 4.624, 20.617], [2.1, 2.147, 15.422], [3.442, 4.673, 18.307], [4.034, 6.376, 20.899], [-0.109, 4.623, 20.618], [5.479, 6.381, 22.421], [2.837, 1.03, 16.872], [7.76, 0.522, 15.073], [2.623, 8.128, 20.417], [5.138, 1.13, 20.617], [4.022, 2.877, 20.908], [5.239, 4.634, 17.128], [3.941, 10.058, 16.279], [7.251, 6.531, 17.834], [5.48, 9.874, 22.423], [10.15, 7.351, 16.718], [5.149, 8.128, 20.605], [9.377, 8.78, 14.821], [6.617, 1.129, 22.0], [5.525, 0.84, 16.551], [4.034, 9.878, 20.901], [0.157, 5.261, 16.587], [2.66, 2.879, 22.39], [2.443, 7.958, 18.26], [7.861, 4.617, 20.413], [7.662, 4.462, 17.584], [0.227, 6.38, 22.426], [4.121, 6.522, 18.838], [2.668, 9.879, 22.373], [2.229, 8.674, 16.133], [-0.11, 1.13, 20.618], [2.609, 1.14, 20.422], [6.077, 8.234, 18.418], [3.354, 0.571, 14.391], [1.366, 4.623, 22.008], [7.911, 2.878, 22.38], [9.479, 7.086, 12.901], [-0.099, 8.127, 20.608], [4.132, 2.818, 18.844], [7.874, 8.128, 20.408], [5.71, 1.422, 18.516], [9.487, 1.76, 15.546], [3.896, 9.416, 18.424], [0.226, 9.873, 22.424], [7.738, 2.972, 16.002], [0.776, 5.459, 14.642], [7.952, 10.22, 16.386], [1.544, 5.644, 12.355], [10.307, 9.747, 12.45], [2.178, 3.224, 13.6], [2.901, 2.926, 12.257], [0.402, 3.13, 16.109], [1.48, 4.603, 13.514], [4.931, 8.005, 16.728], [2.912, 3.995, 16.403], [0.862, 6.541, 13.468], [2.718, 6.856, 12.298], [4.302, 1.058, 10.253], [0.905, 9.141, 18.321], [2.622, 8.23, 14.628], [1.991, 5.475, 10.58]]}, "run_times": ["melt and quench of 2 cells with the learned potential PET-MAD, 64 runs (159 atoms): 2,230 to 5,603 s each on 4 vCPUs (AMD EPYC, Intel Xeon).", "r²SCAN relaxation, 128 runs (159 atoms): 107 to 1,411 s each on 16 vCPUs (AMD EPYC, Intel Xeon).", "HSE06 single point, 4 runs (159 atoms): 487 to 757 s each on 16 vCPUs (AMD EPYC, Intel Xeon)."]}